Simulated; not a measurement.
{"material": "amorphous Mo₅₁Y₂₀Zr₁₇Al₁₂", "nominal_atomic_percent": {"Al": 12.0, "Mo": 51.0, "Y": 20.0, "Zr": 17.0}, "how_its_cells_were_made": "The learned potential PET-MAD-S 1.6 cooled 6 melts of about 100 atoms (starting temperature 2400 to 2700 K) at 26 to 30 K/ps, with its pressure corrected to DFT's, to 45% of their starting temperature, and then to 300 K in a few ps. VASP, in r²SCAN at one k-point, without spin, then relaxed each glass's atoms and volume at 0 K. So fast a quench leaves more disorder than a real glass has, and the composition may really crystallise or unmix.", "cells": 6, "density": {"method": "The volume that VASP's r²SCAN gave after the learned potential's quench.", "known_error": "Against 31 measured amorphous metals it was 3% high on average, and its root-mean-square error in a change was 9%.", "g_per_cm3": 7.04}, "resistivity": {"method": "Calculated by the Kubo–Greenwood formula, in r²SCAN without spin, by our plane-wave PAW DFT code, at 500 eV on a shifted 3×3×3 mesh. The formula's delta function is broadened to a half-width of 0.1 eV at 1/e of its height. The cells' conductivities are averaged over the axes and then over the cells. The structure is VASP's relaxed one, with no thermal motion, so the temperature enters only by the Fermi function. Spin–orbit coupling, localisation beyond the cell, and a real sample's impurities, voids and surfaces are left out.", "known_error": "It narrowly missed our bar on 93 measured amorphous metals with under 40% of Mn, Fe and Co. It was about 10% low on average, and the root-mean-square error of the logarithm was 26% (32% among films), against 53% for one constant. By a split made afterwards, the 71 that are based on transition metals give 21% against 28%, with 83% of clearly different pairs in the right order, where our bar is 85%. All ten that measure over 300 µΩ cm came out at 0.4 to 0.7 of that. Only one of the 93 held nitrogen, and none was a boride or phosphide of an early transition metal.", "numerical_tests": "In tests on other cells, a 4×4×4 mesh moved seven resistivities by −2 to +7%. In PBEsol, 200 atoms moved three glasses' by about 1%, and raised a better conductor's by 19%. Our own sum on VASP's matrix elements agreed within 3% in three cells, in r²SCAN and PBEsol.", "cautions": ["Some of these results are doubtful; see the notes after them."], "at_300_k_microohm_cm": 164.0, "its_standard_error_over_the_cells": 2.0, "by_cell_microohm_cm": {"1": 157.0, "2": 165.0, "3": 168.0, "4": 169.0, "5": 170.0, "6": 157.0}, "at_other_broadenings_microohm_cm": {"0.05 eV": 171.0, "0.2 eV": 159.0, "0.4 eV": 151.0}, "notes_on_the_results": {"cautions": ["In cells 3, 4 and 5, the program found no broadening at which the conductivity is level at 300 K.", "Among the checked alloys that were calculated at 100 to 200 µΩ cm, one constant did as well as this method (22%), so a small difference from another such alloy may not be real."]}}, "thermal_conductivity": {"method": "The electrons' part is from the same Kubo–Greenwood sums, in r²SCAN without spin, by our plane-wave PAW DFT code. The vibrations' part is by the harmonic theory of Allen and Feldman, in r²SCAN without spin, by our plane-wave PAW DFT code. That relaxed the atoms of cells 1 and 2 again, and found the force constants by perturbation theory, at 500 eV and Γ with the levels smeared by 0.2 eV. They were interpolated to 4×4×4 wavevectors, and the theory's delta function was given a standard deviation of 0.49 to 0.5 meV. The structure is frozen at every temperature. Anharmonicity and the long free paths of sound waves are left out.", "known_error": "It failed our check on 17 totals from laboratories, with a root-mean-square error of the logarithm of 44%, against 42% for a guess from one resistivity for all. Without one paper's three Fe–Sn films, whose values are indirect, those are 27 and 39%. By a split made afterwards, the seven non-magnetic ones, all bulk glasses of Zr or Pd, give 9 and 15%, but are too few to judge by. The electrons' part has the resistivity's error. In five non-magnetic glasses the vibrations' part was 0.4 to 0.8 of what the measured total leaves after the Wiedemann–Franz law. Only room temperature was compared.", "total_at_300_k_w_per_m_k": 5.06, "electrons_part_at_300_k_w_per_m_k": 4.52, "their_lorenz_number_v2_per_k2": 2.47e-08, "vibrations_part_at_300_k_w_per_m_k": 0.53, "total_by_temperature_w_per_m_k": {"100 K": 1.92, "150 K": 2.73, "200 K": 3.51, "250 K": 4.28, "300 K": 5.06, "400 K": 6.6, "500 K": 8.16, "600 K": 9.73}}, "thermopower": {"method": "The same Kubo–Greenwood sums, in r²SCAN without spin, by our plane-wave PAW DFT code.", "known_error": "It isn't converged in the mesh or the broadening, and halving or doubling that flipped its sign in about a third of 270 alloys. In three papers' nine glasses, eight of them based on Ca or Ga, its sign was right, and its root-mean-square error was 4 µV/K, against 6 for guessing zero. It didn't follow their changes with composition.", "at_300_k_microvolt_per_k": 0.8, "its_standard_error_over_the_cells": 1.0, "at_other_broadenings_microvolt_per_k": {"0.05 eV": 0.2, "0.2 eV": 0.8}}, "density_of_states": {"method": "Our sums over the same levels, in r²SCAN without spin, by our plane-wave PAW DFT code, each broadened by exp(−x²/s²) with s = 0.15 eV, and counting both spins.", "known_error": "It wasn't checked against measurements. A measured Sommerfeld coefficient is larger than the bare one, by the electrons' coupling to vibrations and spins.", "at_the_fermi_level_per_ev_and_atom": 0.84, "bare_sommerfeld_coefficient_mj_per_k2_and_mole_of_atoms": 2.0, "by_depth_below_the_fermi_level_per_ev_and_atom": {"0.5 eV": 0.99, "1 eV": 1.11, "1.5 eV": 1.18, "2 eV": 1.17, "2.5 eV": 1.11, "3 eV": 1.01, "3.5 eV": 0.96, "4 eV": 0.64, "4.5 eV": 0.25, "5 eV": 0.1, "5.5 eV": 0.08, "6 eV": 0.15, "6.5 eV": 0.14, "7 eV": 0.08, "7.5 eV": 0.05, "8 eV": 0.0}}, "thermodynamics": {"method": "Our harmonic sums over the modes of cells 1 and 2, in r²SCAN without spin, by our plane-wave PAW DFT code, at constant volume and with no part for electrons or spins.", "known_error": "They weren't checked against measurements. They leave out anharmonicity, expansion, the glass transition and the configurational entropy.", "heat_capacity_j_per_g_k": {"100 K": 0.193, "150 K": 0.238, "200 K": 0.259, "250 K": 0.27, "300 K": 0.276, "400 K": 0.283, "500 K": 0.286, "600 K": 0.288}, "vibrational_entropy_at_300_k_j_per_k_and_mole_of_atoms": 35.4, "zero_point_energy_mev_per_atom": 29.4}, "run_times": ["r²SCAN ground state and Kubo–Greenwood sums in our DFT code, 6 runs (100 atoms): 302 to 352 s each on 16 vCPUs (AMD EPYC).", "r²SCAN relaxation, perturbation theory and Allen–Feldman sums in our DFT code, 2 runs (100 atoms): 3,024 to 3,476 s each on 16 vCPUs (AMD EPYC)."]}